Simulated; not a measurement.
{"formula": "TaV2W2Si10", "space_group": "I4/mmm", "property": "Bader charges", "method": {"name": "r²SCAN, with Bader's analysis of the density", "program": "our DFT code", "known_error": "In our tests on over 100 crystals, our DFT code's and VASP's mean charges of an element differed by 0.01 e in the median, and by about 0.3 e at most, in perchlorates, where our DFT code's match a calculation with all the electrons."}, "notes": ["Sites are numbered by element in the order of the structure's list, and are given only where an element's atoms differ by 0.05 e or more.", "A Bader charge is not an oxidation state: in a salt it's usually smaller, and in an alloy it also counts how the atoms share the space.", "Our own script averages the atoms' charges, and gives any maximum of the density on a bond between two like atoms of a non-metal or metalloid to those atoms.", "Electrons between the atoms, as in an electride, count as an atom's unless the density has a maximum there.", "The values leave out spin–orbit coupling."], "values": {"mean_charges_e": {"Ta": 0.92, "V": 0.89, "W": 0.13, "Si": -0.3}, "charges_of_unlike_sites_e": {"Si1": -0.41, "Si2": -0.38, "Si3": -0.07, "Si4": -0.14, "Si5": -0.48}, "mean_basin_volumes_Å3": {"Ta": 13.7, "V": 9.8, "W": 15.1, "Si": 13.6}}, "structure": {"cell": {"a": 3.186, "c": 39.288}, "sites": [["Ta", "2a", 0, 0, 0], ["V", "4e", 0, 0, 0.3986], ["W", "4e", 0, 0, 0.2002], ["Si", "4e", 0, 0, 0.0695], ["Si", "4e", 0, 0, 0.1327], ["Si", "4e", 0, 0, 0.2669], ["Si", "4e", 0, 0, 0.3339], ["Si", "4e", 0, 0, 0.4635]], "relaxed_in": "r²SCAN", "starting_structure": "a calculated one, made by putting other elements into a structure from the Materials Project or the Crystallography Open Database and relaxing it with the learned potential PET-OMat"}, "ground_state": {"method": "r²SCAN", "program": "our DFT code", "energy_above_hull_meV_per_atom": 46, "magnetic_order": "none"}, "run_times": {"this_property": ["Our DFT code, r²SCAN single point with Bader charges (15 atoms, 484 k-points): 85 s on 4 vCPUs (Intel Xeon)."]}}